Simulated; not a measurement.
{"formula": "Rb3PbCe2S6", "space_group": "C2/m", "property": "magnetic ground state among collinear orders", "method": {"name": "r²SCAN+rVV10", "program": "dft", "known_error": "On compounds of Ce, Yb and the actinides in our tests, it told rightly whether a magnet has a net moment or is an antiferromagnet in 29 of 41, and gave moments to 30 of 43 that have no magnetic order. Its competing phases and elements may have used any of our builds. Put on one zero, their energies agreed within 0.13 meV per atom in nine of ten, but about one magnetic run in fifty ended in another state."}, "notes": ["The moments are spins alone, and a site's is that within a sphere whose radius is about 0.4 of its atom's shortest bond.", "The values with spin–orbit coupling rest on a further run, with no atom moved and the spins started along c. All the others leave it out.", "r²SCAN leaves the 4f electron of trivalent Ce at the Fermi level, which can make an insulator a metal. A partly filled 4f shell has several states in r²SCAN, and a calculation can end in one that is up to 0.1 eV per atom above the lowest.", "r²SCAN+rVV10 can give a metal moments that are too large, or that the real one lacks, and can choose the wrong order.", "The moment on Ce is the spin alone, without the orbital moment, which opposes the spin and is usually larger."], "caution": "Some of these results are doubtful; see the notes after them.", "values": {"magnetic_order": "antiferromagnetic", "kind_of_order_is_decided_in_this_method": false, "net_moment_μB_per_formula_unit": 0.0, "site_moments_μB": {"Ce": [0.56, -0.56]}, "with_spin_orbit": {"sizes_of_spin_moments_μB": {"Ce": 0.54}}, "without_it_on_the_same_k_points": {"sizes_of_spin_moments_μB": {"Ce": 0.56}}, "list_of_orders": [{"order": "the ground state's order (spins opposed in half of the Ce–Ce pairs at 4.21 Å, none at 4.24 Å and half at 7.93 Å)", "energy_meV_per_magnetic_atom": -58}, {"order": "spins opposed in half of the Ce–Ce pairs at 4.21 Å, all at 4.24 Å and half at 7.93 Å", "energy_meV_per_magnetic_atom": -57}, {"order": "spins opposed in all of the Ce–Ce pairs at 4.21 Å, none at 4.24 Å and none at 7.93 Å", "energy_meV_per_magnetic_atom": -57}, {"order": "spins opposed in all of the Ce–Ce pairs at 4.21 Å, none at 4.24 Å and all at 7.93 Å", "energy_meV_per_magnetic_atom": -57}, {"order": "parallel spins", "energy_meV_per_magnetic_atom": 0}]}, "structure": {"cell": {"a": 7.307, "b": 12.638, "c": 7.937, "beta": 107.8}, "sites": [["Rb", "2a", 0, 0, 0], ["Rb", "4g", 0, 0.3409, 0], ["Pb", "2d", 0, 0.5, 0.5], ["Ce", "4h", 0, 0.1673, 0.5], ["S", "4i", 0.2133, 0, 0.6971], ["S", "8j", 0.2433, 0.3236, 0.7002]], "relaxed_in": "r²SCAN+rVV10", "starting_structure": "a calculated one from the Alexandria database"}, "ground_state": {"method": "r²SCAN+rVV10", "program": "dft", "energy_above_hull_meV_per_atom": 0}, "notes_on_the_results": {"notes": ["By their coarse meshes of k-points, the list's energies can be several meV off.", "The magnetic order is undecided, since the states that were compared may fill their orbitals differently. The values are for the one that ends lowest. Spins are opposed in half of the Ce–Ce pairs at 4.21 Å and in none at 4.23 Å. The spins form (1 1 −1) layers 1.9 to 3.7 Å apart, two up and two down.", "This is the lowest state found from 11 collinear starts. The list's distances and energies, per Ce, are from rougher runs with fewer k-points, on the structure relaxed from parallel spins. With the two compared states relaxed and with the full k-points, this state lies 58 meV per Ce below parallel spins. The list leaves out further states, from −56 up.", "In our runs on such 4f spins, the parallel order and the best opposed one mostly lie within a few meV, so a difference this large probably comes from another filling of the 4f orbitals. So the order is in doubt.", "The ground state's Fermi level lies less than 0.1 eV above a gap of about 0.9 eV, with 2 electrons between them for every 24 atoms, and less than 0.1 eV below a gap of about 0.6 eV, with 2 holes between them for every 24 atoms."]}}